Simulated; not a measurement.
{"formula": "Al2SiSe", "space_group": "I-42d", "property": "band gap", "method": {"name": "HSE06, without phonons or spin–orbit coupling, but for the values that name the coupling", "program": "dft", "known_error": "In our tests on 150 semiconductors to which it gave 1 to 4 eV, HSE06 missed the measured gap by 0.3 eV on average, and was up to about 1 eV too narrow in ionic ones."}, "notes": ["HSE06's band edges were sought on its k-mesh, at points where the ground state's bands lie at or near their edges, and where its own levels pointed to a narrower gap. So a place that symmetry doesn't fix is usually taken from those bands, and is only rough.", "Coordinates of k are in the reciprocal axes of the conventional cell."], "structure": {"cell": {"a": 5.702, "c": 11.528}, "sites": [["Al", "8d", 0.2298, 0.25, 0.125], ["Si", "4a", 0, 0, 0], ["Se", "4b", 0, 0, 0.5]], "relaxed_in": "r²SCAN", "starting_structure": "a calculated one from the Alexandria database"}, "values": {"band_gap_eV": 1.78, "gap_type": "indirect", "valence_top_at": "near k = (0.29, 0.29, 0)", "conduction_bottom_at": "near k = (0, 0, 0.93)", "least_direct_gap_eV": 1.97, "least_direct_gap_at": "Γ", "band_gap_with_spin_orbit_eV": 1.77}, "ground_state": {"method": "r²SCAN", "program": "dft", "energy_above_hull_meV_per_atom": 71, "band_gap_eV": 1.46, "magnetic_order": "none"}, "notes_on_the_results": {"notes": ["The gap with spin–orbit coupling is HSE06's, less the 0.01 eV that the coupling takes from the gap in r²SCAN on this structure."]}, "run_times": {"this_property": ["HSE06 single point with band energies (8 atoms, 75 k-points, bands at 4 k-points): 18 s on 16 vCPUs (AMD EPYC).", "r²SCAN+SOC single point with band energies (8 atoms, 75 k-points, with a search for the band edges over many further k-points): 12 s on 16 vCPUs (AMD EPYC).", "Together these used 8.0 vCPU-minutes.", "Of these, the runs added for a study of the band edges with spin–orbit coupling (methods run: r²SCAN+SOC) used 3.2 vCPU-minutes.", "A calculation may also rest on runs that weren't added for it."]}}